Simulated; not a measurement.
{"fragment": "CHOH", "formula": "CH2O", "covered_by": "acac*, 3 in the cell, or 1.8 a nm²", "abbreviations": {"acac": "acetylacetonate, C5H7O2"}, "face": "Mo(321)", "about": "Part of a network of reactions for the thermal atomic layer deposition of Mo on itself. The slab was cut from the crystal at rev-vdW-DF2's lattice (a = 3.149 Å), and is 8.2 Å thick, with its lowest 45% of atoms held. It has narrow (110) terraces, between close-packed steps. In rev-vdW-DF2's tests of this slab with Cl, CO and an adatom, a finer k-mesh than the energies' moved an energy of adsorption by up to 0.02 eV (0.9%), a wider cell (where the site was the same) by 0.010 eV (0.5%), and more held layers by 0.007 eV (0.4%), where the percentages are of those energies' mean size.", "method": "Plane-wave PAW DFT in our DFT code. rev-vdW-DF2 made the structures and vibrations, from starts that learned potentials proposed, and r²SCAN+rVV10, optB88-vdW and RPBE are single points on those structures. optB88-vdW is close kin to rev-vdW-DF2, so their agreement shows little. RPBE has no dispersion, so it binds large fragments too weakly, to the slab and to each other. A star marks what is adsorbed. Energies are electronic, with no zero-point energy unless they say so. PET-MAD ran with D3 dispersion. The slab is Mo99, with its lowest 45 atoms held, in a cell of 1.67 nm² by 27.5 Å, with a dipole correction. Its k-mesh is 2×2 shifted for structures and 2×2 shifted for energies, which are extrapolated from a Gaussian smearing of 0.2 eV. Each energy had a search for lower electronic states. rev-vdW-DF2's also tested for a magnet, and the other methods have spin only where it found one. In a bond or a structure the slab's atoms are marked (s) and the layer's (l), and z is from the slab's highest atom under the layer alone. Atoms count as bonded within 1.22 times the sum of their covalent radii plus 0.1 Å, and hollows of different stacking aren't told apart. Wavenumbers are with the slab held still, so by the reduced mass the stretch of a bond to one of its atoms is too low, by up to about half where that atom is much the lighter. The layer is held still too, so the stretch of a heavy atom's bond to one of its light atoms can be several times too low. The layer's copies are spectators, and whatever the equation names is added to them. Every structure has that same count, which stay whole on the slab but are arranged anew, and its energy is taken against the layer alone, as its own search arranged it, which needn't be the lowest way. What is added can squeeze the spectators into the rest of a small cell, which can cost more than on a wide face at this coverage. Only a metal atom that is added, bare or in a complex, may bond to spectators, and not if one of its ligands is their like. Any other bond to one counts as another species, and so as another step. Whether such a layer would form, or last at a process's temperature, isn't tested here.", "the_layer_alone_in_rev-vdW-DF2": {"copies_by_their_bonds": {"C to 1 Mo; C to 2 Mo (×2); O to 2 Mo (×2)": 2, "O to 2 Mo (×2)": 1}}, "known_errors": ["Against 9 binding energies of H, O and small molecules on Ru, Rh and Ir, derived from measurements, the mean absolute error was 0.33 eV (29% of the mean size) in rev-vdW-DF2, 0.49 (43%) in r²SCAN+rVV10, 0.33 (29%) in optB88-vdW and 0.29 (25%) in RPBE. In rev-vdW-DF2, all of them were too strong. RPBE's error is mostly that of NH₃ and two alkanes, which it binds too weakly or not at all. In rev-vdW-DF2, 7 differences between them of over 0.2 eV (0.61 on average) were 25% off, and 100% had the right sign. So rev-vdW-DF2 missed our pass mark (0.2 eV and 25%, with differences under 50% off and 85% right in sign). Trends between faces are barely tested. No measured case had a halogen, a precursor or a large ligand, or was on Mo or a compound.", "That check is of clean faces. Among spectators only two values were checked, water's binding among O on Ru and CO's barrier to burning among O on Rh (with 0.44 of a layer, against the measured 0.5), and the mean absolute error was 0.18 eV (20% of the mean size) in rev-vdW-DF2, 0.33 (37%) in r²SCAN+rVV10, 0.18 (21%) in optB88-vdW and 0.27 (30%) in RPBE. These are too few for a pass.", "A lower arrangement may exist. A fragment that is no step's reactant has seldom had such a start.", "Of 161 random states and tops on covered faces, a search twice as long from another seed found one lower by over 0.1 eV for 29 (18%), by 1.12 eV at most, and only a higher one for 25. It found one for 1 of the 2 that had none.", "In 14 random cases with no spin in the narrower cells, VASP's r²SCAN+rVV10 gave the saddles' heights over their two ends within 0.008 eV of this program's on average (1.0% of their mean size), and 0.04 eV at worst."], "search": "The learned potential PET-MAD relaxed 65 starts, and then 32 changes to the lowest. Some were set aside, as it bonded to a spectator (2 starts); it broke up (1 start). Another learned potential relaxed the lowest again. DFT relaxed 4 of the proposed structures.", "reaction": "CH4(g) + H2O(g) → CHOH* + 2 H2(g)", "its_energy_eV": {"covered": {"rev-vdW-DF2": 1.0, "r²SCAN+rVV10": 1.02, "optB88-vdW": 0.97, "RPBE": 1.79, "range": "0.82 eV, 69% of their mean size (0.05 eV without RPBE)", "signs": "agree"}, "clean": {"rev-vdW-DF2": 0.91, "r²SCAN+rVV10": 1.03, "optB88-vdW": 0.93, "RPBE": 1.73}}, "rise_from_the_clean_face_eV": {"rev-vdW-DF2": 0.08, "r²SCAN+rVV10": 0.0, "optB88-vdW": 0.04, "RPBE": 0.05, "range": "0.08 eV, of values near zero (0.08 eV without RPBE)", "signs": "too near zero to tell"}, "in_rev-vdW-DF2": {"bonded": "C to 2 Mo; O to 1 Mo", "bonded_on_the_clean_face": "C to 3 Mo; O to 1 Mo", "bonds_to_the_slab_Å": {"C1–Mo(s)": [2.1, 2.18], "O3–Mo(s)": [2.3]}, "own_bonds_Å": {"C1–H2": 1.1, "C1–O3": 1.46, "O3–H4": 0.99}, "bader_charge_e": -0.71, "bader_charges_e": {"C1": -0.22, "H2": 0.03, "O3": -1.05, "H4": 0.54}, "work_function_eV": {"the_layer_alone": 3.55, "with_it": 3.64}, "wavenumbers_cm-1": "93 179 245 319 506 615 630 877 1088 1268 2962 3324", "to_the_nearest_spectators_Å": ["O3–H(l) 2.93", "H4–H(l) 4.16", "H2–H(l) 4.53"], "structure_Å": "C1 0.00 0.00 1.53; H2 0.26 -0.65 2.38; O3 -1.35 0.48 1.79; H4 -1.47 1.34 1.31; Mo(s) -1.21 -0.85 -0.08; Mo(s) 1.22 0.57 -0.08; H(l) -4.24 0.76 2.12; H(l) 1.07 4.47 2.31; H(l) 4.27 -2.77 2.57"}, "notes": ["Some of the clean face's values are from a cell of another width."], "run_times": ["a search for a fragment's layers with the learned potential PET-MAD (225 atoms): 10,186 s on 16 vCPUs (AMD EPYC).", "anneals by molecular dynamics, and relaxations with a learned potential, and not DFT (141 atoms): 88 s on one shared H100.", "relaxations with a learned potential, and not DFT, 2 runs (141 to 145 atoms): 1 to 3 s each on one shared H100.", "rev-vdW-DF2 relaxation of a slab in our DFT code, 8 runs (141 to 145 atoms): 270 to 984 s each on 16 vCPUs (AMD EPYC).", "rev-vdW-DF2 single point on a slab in our DFT code, with a search for lower electronic states, 5 runs (141 to 145 atoms): 96 to 2,202 s each on 16 vCPUs (AMD EPYC, Intel Xeon).", "a search for a fragment's poses with the learned potential PET-MAD (103 atoms): 272 s on 16 vCPUs (Intel Xeon).", "a search for a fragment's poses among spectators with the learned potential PET-MAD (145 atoms): 576 s on 16 vCPUs (AMD EPYC).", "r²SCAN+rVV10 single point on a slab in our DFT code, with a search for lower electronic states, 2 runs (141 to 145 atoms): 347 to 492 s each on 16 vCPUs (AMD EPYC, Intel Xeon).", "optB88-vdW single point on a slab in our DFT code, with a search for lower electronic states, 2 runs (141 to 145 atoms): 138 to 267 s each on 16 vCPUs (AMD EPYC, Intel Xeon).", "RPBE single point on a slab in our DFT code, with a search for lower electronic states, 2 runs (141 to 145 atoms): 74 to 88 s each on 16 vCPUs (AMD EPYC, Intel Xeon).", "rev-vdW-DF2 force constants of an adsorbate by finite differences in our DFT code (145 atoms): 2,974 s on 16 vCPUs (Intel Xeon)."]}